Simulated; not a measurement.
{"formula": "GaTe", "space_group": "R3m", "property": "electronic permittivity and Born charges", "method": {"name": "HSE06 perturbation theory, with the ions held, on the structure from r²SCAN+rVV10", "program": "dft", "known_error": "In our tests of HSE06 on 19 crystals without moments, the electronic permittivity was typically 2% from the measured one, and at worst 35% too low."}, "notes": ["Those differ slightly, which adds to the error of any difference between the runs, and can by itself fail a check.", "The indices and the reflectance, at normal incidence, hold well below the gap and above the vibrations, and the polarisability is by Clausius and Mossotti's relation. A single permittivity is a mean over directions, and the single index and the reflectance follow from the mean electronic permittivity. The principal indices are listed lowest first, and the birefringence is their spread.", "Tensors have x along a and y in the plane of a and b, and a Born tensor is that of the atom at its site's listed position, with a row for each direction of the field. An element's sites are numbered in the structure's order.", "The structure's stability wasn't tested in HSE06.", "The values leave out spin–orbit coupling.", "The remaining notes are on the crystal's structure and ground state.", "Without spin–orbit coupling, a narrow gap in r²SCAN+rVV10 of a compound of Sb, Te, Hg or Tl can be too wide as well as too narrow."], "caution": "Some of these results are doubtful; see the notes after them.", "structure": {"cell": {"a": 4.071, "c": 25.381}, "sites": [["Ga", "3a", 0, 0, 0], ["Ga", "3a", 0, 0, 0.0956], ["Te", "3a", 0, 0, 0.2839], ["Te", "3a", 0, 0, 0.4785]], "relaxed_in": "r²SCAN+rVV10", "starting_structure": "a calculated one from the Alexandria database"}, "values": {"electronic_permittivity": 8.25, "refractive_index": 2.87, "principal_refractive_indices": [2.592, 3.003, 3.003], "birefringence": 0.411, "reflectance_below_the_gap": 0.234, "electronic_polarisability_Å3_per_formula_unit": 10.3, "electronic_permittivity_tensor": [[9.02, 0, 0], [0, 9.02, 0], [0, 0, 6.72]], "born_charges_e": [{"site": "Ga1", "mean": 1.71, "tensor": [[2.15, 0, 0], [0, 2.15, 0], [0, 0, 0.85]]}, {"site": "Ga2", "mean": 1.69, "tensor": [[2.13, 0, 0], [0, 2.13, 0], [0, 0, 0.8]]}, {"site": "Te1", "mean": -1.68, "tensor": [[-2.13, 0, 0], [0, -2.13, 0], [0, 0, -0.79]]}, {"site": "Te2", "mean": -1.72, "tensor": [[-2.15, 0, 0], [0, -2.15, 0], [0, 0, -0.86]]}]}, "measured": ["Measured on GaTe (C2/m): electronic permittivity 6.2."], "ground_state": {"method": "r²SCAN+rVV10", "program": "dft", "energy_above_hull_meV_per_atom": 0, "magnetic_order": "none"}, "notes_on_the_results": {"notes": ["The field's first k-mesh was too coarse, so HSE06's response is from a finer one.", "Where the gap without exact exchange is narrow or closed, as it is here, HSE06's electronic permittivity can be far off."]}, "run_times": {"this_property": ["HSE06 single point (4 atoms, 81 k-points): 10 s on 16 vCPUs (AMD EPYC).", "HSE06 DFPT permittivity and Born charges with their ground state (4 atoms, 81 k-points): 8.8 min on 16 vCPUs (AMD EPYC).", "r²SCAN DFPT permittivity and Born charges with their ground state (4 atoms, 81 k-points): 67 s on 4 vCPUs (AMD EPYC).", "r²SCAN DFPT permittivity and Born charges with their ground state (4 atoms, 242 k-points, 512-point k-mesh for the density and further k-points of its own for the field's response): 96 s on 4 vCPUs (AMD EPYC).", "HSE06 DFPT permittivity and Born charges with their ground state (4 atoms, 392 k-points, further k-points of its own for the field's response): 93 s on 32 vCPUs (AMD EPYC).", "Together these used 3.4 vCPU-hours."]}}